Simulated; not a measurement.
{"formula": "CaV2O6", "space_group": "C2/c", "property": "Raman spectrum", "method": {"name": "harmonic modes at Γ, from force constants, Born charges and Raman tensors by perturbation theory in r²SCAN, with Placzek's formula for a powder's areas at 532 nm and 300 K, off resonance", "program": "The DFT code, with our own scripts for the modes, their symmetries and their areas", "known_error": "In our tests on 40 insulators, half of 110 measured Raman lines were met within 1.4%, and nine in ten within 7%; the line of largest area was the one that is measured strongest in 8 of 10 crystals (whose spectra we took from memory), and no efficiency was set against a measured one."}, "notes": ["Strongest means of largest area. Widths aren't calculated, and a narrow line may stand taller.", "Only a few kinds of bond are examined in naming a mode's motion, so it may also stretch others.", "The remaining notes are on the crystal's structure and ground state.", "In our tests on thirteen oxides of pentavalent V, the gap in r²SCAN was from 13% narrower than the measured one to 30% wider, and more often wider."], "values": {"lines_allowed_by_symmetry": 27, "strongest_line_cm-1": 986, "strongest_line_percent_of_area": 33, "strongest_line_efficiency_1e-9_per_cm_per_sr": 280, "total_efficiency_1e-9_per_cm_per_sr": 850, "lines": [{"frequency_cm-1": 43, "symmetry": "Bg", "area_percent_of_strongest": null, "kinetic_energy_and_motion": "O 51%, V 48%"}, {"frequency_cm-1": 71, "symmetry": "Ag", "area_percent_of_strongest": 8, "kinetic_energy_and_motion": "V 50%, O 49%"}, {"frequency_cm-1": 100, "symmetry": "Ag", "area_percent_of_strongest": 4, "kinetic_energy_and_motion": "O 85%"}, {"frequency_cm-1": 108, "symmetry": "Ag", "area_percent_of_strongest": 3, "kinetic_energy_and_motion": "O 49%, V 38%"}, {"frequency_cm-1": 111, "symmetry": "Bg", "area_percent_of_strongest": 2, "kinetic_energy_and_motion": "O 45%, Ca 38%, V 17%"}, {"frequency_cm-1": 133, "symmetry": "Ag", "area_percent_of_strongest": 6, "kinetic_energy_and_motion": "O 52%, Ca 26%, V 21%"}, {"frequency_cm-1": 161, "symmetry": "Bg", "area_percent_of_strongest": "<1", "kinetic_energy_and_motion": "O 62%, Ca 22%, V 16%"}, {"frequency_cm-1": 200, "symmetry": "Bg", "area_percent_of_strongest": 5, "kinetic_energy_and_motion": "O 51%, V 28%, Ca 22%"}, {"frequency_cm-1": 219, "symmetry": "Bg", "area_percent_of_strongest": 9, "kinetic_energy_and_motion": "O 72%, Ca 20%"}, {"frequency_cm-1": 246, "symmetry": "Ag", "area_percent_of_strongest": 15, "kinetic_energy_and_motion": "O 72%, V 18%"}, {"frequency_cm-1": 261, "symmetry": "Bg", "area_percent_of_strongest": 11, "kinetic_energy_and_motion": "Ca 46%, O 44%"}, {"frequency_cm-1": 264, "symmetry": "Ag", "area_percent_of_strongest": 4, "kinetic_energy_and_motion": "Ca 47%, V 26%, O 26%"}, {"frequency_cm-1": 280, "symmetry": "Bg", "area_percent_of_strongest": 3, "kinetic_energy_and_motion": "O 51%, Ca 42%"}, {"frequency_cm-1": 296, "symmetry": "Ag", "area_percent_of_strongest": 21, "kinetic_energy_and_motion": "O 97%"}, {"frequency_cm-1": 307, "symmetry": "Bg", "area_percent_of_strongest": 2, "kinetic_energy_and_motion": "O 87%"}, {"frequency_cm-1": 362, "symmetry": "Ag", "area_percent_of_strongest": "<1", "kinetic_energy_and_motion": "O 82%, V 16%"}, {"frequency_cm-1": 371, "symmetry": "Bg", "area_percent_of_strongest": 2, "kinetic_energy_and_motion": "O 82%"}, {"frequency_cm-1": 380, "symmetry": "Ag", "area_percent_of_strongest": 5, "kinetic_energy_and_motion": "O 91%"}, {"frequency_cm-1": 388, "symmetry": "Bg", "area_percent_of_strongest": 19, "kinetic_energy_and_motion": "O 92%"}, {"frequency_cm-1": 533, "symmetry": "Ag", "area_percent_of_strongest": 31, "kinetic_energy_and_motion": "O 69%, V 31%"}, {"frequency_cm-1": 590, "symmetry": "Bg", "area_percent_of_strongest": "<1", "kinetic_energy_and_motion": "V 71%, O 29%"}, {"frequency_cm-1": 660, "symmetry": "Ag", "area_percent_of_strongest": 30, "kinetic_energy_and_motion": "O 79%, V 21%; stretches V–O"}, {"frequency_cm-1": 834, "symmetry": "Bg", "area_percent_of_strongest": 1, "kinetic_energy_and_motion": "O 69%, V 30%; stretches V–O"}, {"frequency_cm-1": 911, "symmetry": "Ag", "area_percent_of_strongest": 15, "kinetic_energy_and_motion": "O 67%, V 33%; stretches V–O"}, {"frequency_cm-1": 920, "symmetry": "Bg", "area_percent_of_strongest": 2, "kinetic_energy_and_motion": "O 81%, V 19%; stretches V–O"}, {"frequency_cm-1": 959, "symmetry": "Bg", "area_percent_of_strongest": 6, "kinetic_energy_and_motion": "O 86%; stretches V–O"}, {"frequency_cm-1": 986, "symmetry": "Ag", "area_percent_of_strongest": 100, "kinetic_energy_and_motion": "O 80%, V 20%; stretches V–O"}], "optical_modes_by_where_symmetry_allows_them": {"Raman": "13Ag + 14Bg", "infrared": "12Au + 12Bu"}, "mean_electronic_permittivity": 3.33}, "structure": {"cell": {"a": 10.572, "b": 9.799, "c": 5.902, "beta": 109.81}, "sites": [["Ca", "4e", 0, 0.1074, 0.25], ["V", "8f", 0.2011, 0.4204, 0.2384], ["O", "8f", 0.1311, 0.0672, 0.6533], ["O", "8f", 0.1397, 0.4968, 0.4537], ["O", "8f", 0.1551, 0.2601, 0.2099]], "relaxed_in": "r²SCAN", "starting_structure": "a calculated one from the Alexandria database"}, "ground_state": {"method": "r²SCAN", "program": "dft", "energy_above_hull_meV_per_atom": 7, "magnetic_order": "none"}, "notes_on_the_results": {"notes": ["Its lines under 50 cm⁻¹ aren't counted among the strongest, in the shares or in the efficiencies. They lie close to the laser's own line, and their areas go nearly as the inverse square of an unsure frequency. As calculated, and in percent of the strongest line above 50 cm⁻¹, the area is 5 at 43 cm⁻¹.", "In the vibration at 986 cm⁻¹, with the largest move of an atom taken as 0.1 Å, the first-order changes of length include −0.02 to +0.13 Å for V–O (1.64 to 1.78 Å long, and changing most at 1.64) and −0.08 to −0.04 Å for Ca–O (2.29 to 2.39 Å long, and changing most at 2.29).", "For the three strongest lines above 50 cm⁻¹, the sites with at least 15% of the kinetic energy are: O3 (53%), O1 (27%) and V (20%) in the Ag line at 986 cm⁻¹; O2 (53%) and V (31%) in the Ag line at 533 cm⁻¹; O2 (79%) and V (21%) in the Ag line at 660 cm⁻¹. An element's sites are numbered in the structure's order.", "A separate calculation of its harmonic spectrum, by frozen waves, found no imaginary mode at its own wavevectors.", "The remaining notes are on the crystal's structure and ground state.", "The crystal lies 7 meV per atom above another structure of this formula, one from the Materials Project in space group C2/m."]}, "run_times": {"this_property": ["r²SCAN DFPT Γ-point phonons, permittivity and Born charges with their ground state (18 atoms, 36 k-points, further k-points of its own for the field's response): 33 s on 16 vCPUs (AMD EPYC).", "r²SCAN DFPT Raman tensors and χ⁽²⁾ with their ground state (18 atoms, 3×3×3 k-mesh, further k-points of its own for the field's response): 64 s on 16 vCPUs (Intel Xeon).", "Together these used 26 vCPU-minutes."]}}